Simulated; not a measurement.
{"formula": "Li2SrSiO4", "space_group": "P3_121", "property": "effective masses", "method": {"name": "r²SCAN without spin–orbit coupling or phonons, as the bare bands' conductivity masses, averaged over each edge's carriers at 300 K", "program": "The DFT code and BoltzTraP2 26.3.1", "known_error": "We have no test on bands as narrow as its holes', whose masses depend strongly on the functional, and whose real carriers often hop as small polarons, while in our tests the electrons' masses of 12 semiconductors were 8% off HSE06's."}, "notes": ["A carrier's mass is the harmonic mean over directions.", "The distance to the next band is the least at one k-point, among the states within 0.1 eV of the edge.", "The remaining notes are on the crystal's structure and ground state.", "The gap in r²SCAN is typically 20 to 30% too narrow, by our tests."], "structure": {"cell": {"a": 5.014, "c": 12.435}, "sites": [["Li", "6c", 0.0724, 0.4093, 0.4208], ["Sr", "3a", 0.4178, 0, "1/3"], ["Si", "3b", 0.2778, 0, "5/6"], ["O", "6c", 0.0352, 0.4856, 0.0602], ["O", "6c", 0.0679, 0.7612, 0.4963]], "relaxed_in": "r²SCAN", "starting_structure": "a calculated one from the Materials Project"}, "values": {"electron_mass_mₑ": 0.67, "electron_masses_by_direction_mₑ": {"in the ab plane": 0.67, "along c": 0.68}, "electron_density_of_states_mass_mₑ": 0.66, "effective_density_of_conduction_states_at_300_K_per_cm3": 1.3e+19, "conduction_bottom_at": "Γ", "distance_to_the_next_conduction_band_eV": 0.45, "hole_mass_mₑ": 6.4, "hole_masses_by_direction_mₑ": {"in the ab plane": 7.8, "along c": 4.8}, "hole_density_of_states_mass_mₑ": 9.4, "effective_density_of_valence_states_at_300_K_per_cm3": 7.2e+20, "valence_top_at": "M", "distance_to_the_next_valence_band_eV": 0.0}, "ground_state": {"method": "r²SCAN", "program": "dft", "energy_above_hull_meV_per_atom": 0, "magnetic_order": "none"}, "run_times": {"this_property": ["r²SCAN single point with band energies, 5 runs (24 atoms, 50 k-points): from 10 s (bands at 31 k-points) to 46 s (bands at 320 k-points) on 16 vCPUs (AMD EPYC), summing to 2.1 min.", "r²SCAN single point with band energies, 2 runs (24 atoms, 50 k-points): 10 s (bands at 1 k-point) and 13 s (bands at 10 k-points) on 4 vCPUs (AMD EPYC).", "BoltzTraP2, band interpolation and Boltzmann transport (24 atoms, 10 bands, 314 irreducible k-points): 14 s on 4 vCPUs (Intel Xeon).", "Together these used 36 vCPU-minutes."]}}